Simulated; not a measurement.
{"formula": "Na2LiZnCl5", "space_group": "Cmc2_1", "property": "band gap", "method": {"name": "HSE06, without phonons or spin–orbit coupling, but for the values that name the coupling", "program": "dft"}, "caution": "The crystal's structure or ground state is in some doubt; see the notes after the results.", "values": {"band_gap_eV": 5.64, "gap_type": "direct", "valence_top_at": "Γ", "conduction_bottom_at": "Γ", "least_direct_gap_eV": 5.64, "band_gap_with_spin_orbit_eV": 5.63}, "structure": {"cell": {"a": 3.748, "b": 17.489, "c": 11.896}, "sites": [["Na", "4a", 0, 0.1371, 0], ["Na", "4a", 0, 0.1333, 0.3541], ["Li", "4a", 0, 0.219, 0.7169], ["Zn", "4a", 0, 0.4406, 0.1114], ["Cl", "4a", 0, 0.0409, 0.7176], ["Cl", "4a", 0, 0.2961, 0.347], ["Cl", "4a", 0, 0.3525, 0.6831], ["Cl", "4a", 0, 0.3173, 0.051], ["Cl", "4a", 0, 0.4942, 0.4515]], "relaxed_in": "r²SCAN", "starting_structure": "a calculated one from the Alexandria database"}, "ground_state": {"method": "r²SCAN", "program": "dft", "energy_above_hull_meV_per_atom": 51, "band_gap_eV": 4.82, "magnetic_order": "none"}, "notes_on_the_results": {"notes": ["The gap with spin–orbit coupling is HSE06's, less the 0.01 eV that the coupling takes from the gap in r²SCAN on this structure.", "The remaining notes are on the crystal's structure and ground state.", "The crystal's relaxation moved far from the starting structure."], "on_the_method": {"known_error": "In our tests on ten ionic halides to which it gave 4 to 6 eV, HSE06 was 1.1 to 2.6 eV narrower than the measured band gap."}}, "run_times": {"this_property": ["HSE06 single point with band energies (18 atoms, 20 k-points, bands at 4 k-points): 40 s on 16 vCPUs (Intel Xeon).", "r²SCAN+SOC single point with band energies (18 atoms, 24 k-points, with a search for the band edges over many further k-points): 91 s on 16 vCPUs (Intel Xeon).", "Together these used 35 vCPU-minutes.", "Of these, the runs added for a study of the band edges with spin–orbit coupling (methods run: r²SCAN+SOC) used 24 vCPU-minutes.", "A calculation may also rest on runs that weren't added for it."]}}